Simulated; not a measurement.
{"formula": "K2Y2SnS6", "space_group": "C2/m", "property": "Mössbauer parameters", "of": {"nucleus": "119Sn"}, "method": {"name": "r²SCAN+rVV10", "program": "dft", "known_error": "In our tests its isomer shifts missed 27 measured ones by 0.12 mm/s on average, and its splittings were typically a quarter off, and too large for tin(II)."}, "notes": ["The parameters are for atoms at rest. Velocities are for the γ ray of 23.87 keV. The splitting has the sign of eQVzz, for the excited level's tabulated quadrupole moment Q of −132 mb (Stone, IAEA, INDC(NDS)-0833, 2021).", "The isomer shift is against CaSnO₃ or SnO₂, from the density at the nucleus by a straight line that is fitted to the measured shifts of 27 sites. How well it ranks similar crystals hasn't been tested.", "Spin–orbit coupling is left out, which can move the gradients at and beside Sn. In our tests it moved some heavy elements' by next to nothing, and Bi's in Bi₂Se₃ by over half.", "The remaining notes are on the crystal's structure and ground state.", "The gap in r²SCAN+rVV10 is typically 20 to 30% too narrow, by our tests."], "values": {"sites": {"Sn": {"isomer_shift_mm_per_s": 1.06, "quadrupole_splitting_mm_per_s": 0.29, "Vzz_1e21_V_per_m2": -3.42, "asymmetry": 0.28, "Vzz_axis": "towards a neighbouring S"}}}, "structure": {"cell": {"a": 6.79, "b": 11.692, "c": 7.788, "beta": 107.26}, "sites": [["K", "4g", 0, 0.1707, 0], ["Y", "4h", 0, 0.3329, 0.5], ["Sn", "2c", 0, 0, 0.5], ["S", "4i", 0.2454, 0, 0.3044], ["S", "8j", 0.2268, 0.1587, 0.6983]], "relaxed_in": "r²SCAN+rVV10", "starting_structure": "a calculated one from the Alexandria database"}, "ground_state": {"method": "r²SCAN+rVV10", "program": "dft", "energy_above_hull_meV_per_atom": 37, "magnetic_order": "none"}, "notes_on_the_results": {"notes": ["By Löwdin's projections, Sn's valence shell holds 1.14 s and 1.95 p electrons, of which the p orbital along the axis of Vzz holds 0.66 electrons, and the two across it 0.64 each on average. These counts move charge from anions to cations, so they compare only between sites with like neighbours, and to about 0.03 electron. In our tests an imbalance of under 0.2 electron followed the gradient poorly. In a few test crystals an s electron was worth about +3.6 mm/s of shift, and a p electron −0.4."]}, "run_times": {"this_property": ["r²SCAN+rVV10 single point with electric field gradients (11 atoms, 180 k-points): 11 s on 16 vCPUs (Intel Xeon).", "r²SCAN+rVV10 single point (11 atoms, 180 k-points): 16 s on 16 vCPUs (Intel Xeon).", "Together these used 7.2 vCPU-minutes."]}}